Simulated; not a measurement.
{"material": "amorphous Hf₀.₆La₀.₄O₁.₈ on monolayer MoTe₂", "family": "amorphous insulators on monolayer channels", "design": {"channel": "MoTe2", "host": "Hf", "guest": "La", "share": 0.4, "nitrogen": 0}, "what": "one periodic stack of amorphous Hf₀.₆La₀.₄O₁.₈ and monolayer MoTe₂, with two interfaces", "formula": "Hf27La18Mo12H8O85Te24", "method": "A stack is periodic, with one perfect trigonal prismatic sheet of 12 formula units between the two faces of a film of the insulator. The film was melted and quenched alone by the learned potential PET-MAD, with every mass set to 25 u, and four hydrogens on each face, which extra anions balance (two H₂O in an oxide). Restraints kept it within 21 Å, the anions apart, and each hydrogen on an anion near its face. That potential, with D3's dispersion, laid the sheet on the film and set the stack's height. Then r²SCAN+rVV10 relaxed its atoms for up to about eight steps at Γ, and r²SCAN at one other k-point lined up the sheet and the film's middle by the potentials at their atoms. The insulator's edges are medians over 6 cells of the glass alone, which PET-MAD quenched and r²SCAN relaxed. They are from PBE0 with 1/ε∞ of exact exchange, in one snapshot of PET-MAD's zero-point and 300 K vibrations. The sheet is cut from the 2H crystal, as r²SCAN+rVV10 relaxes that. Its edges are the free sheet's in HSE06, each moved as spin–orbit coupling moves r²SCAN's. The code is our DFT code, but for the crystal, the spin–orbit shifts and the glass's ε∞, which are VASP's.", "check_against_measurements": {"summary": "This method failed its check, against 20 barriers for holes by photoemission on MoS₂ and WS₂ of one or more layers. A change of insulator was 1.31 eV off (root mean square), where 0.5 was allowed and predicting no change gives 1.28. The values were 1.0 eV off, and the worst, one each of TiO₂ and ZnO, 2.5 eV. Three changes of channel on silica were 0.95 eV off, against 0.57. Six conduction edges by internal photoemission were from 0.4 eV too low to 1.4 eV too high. These figures are from before hydrogen was tethered to the anions in the melt. The channel's gap, which the barrier for electrons subtracts, is unchecked, as are the density, the permittivity and the bonds.", "properties": {}}, "caveats": ["The barriers rest on the dipoles of the film's faces, which the potential and the assumed amount of hydrogen set, and the standard errors leave that out. The potential feels no long-range field, and nothing keeps a film unpolarised. So a stack's barriers are for the film's middle, between faces whose own can differ by 2 eV. An insulator that is grown on a sheet may meet it quite differently, and its screening of the sheet's gap isn't included.", "A stack has a gap if r²SCAN gives it over 0.3 eV at its one k-point. The others are averaged in, and the mean is unsound if they are the majority.", "By our own rule, a cell is partly crystallised if its cations' strongest Bragg peak is over half a perfect crystal's. Glassy ones have 0.15 to 0.4 of it, and some lie between.", "The hybrid's gaps of these glasses can miss those of real films by about 2 eV either way. Silica's is 9.9 eV against a measured 8.9 (Afanas'ev and Stesmans, 2000).", "The quick quench leaves defects in some films, such as molecules of water, or silicon with under four anions."], "this_stack": {"electron_barrier_ev": 2.63, "hole_barrier_ev": 1.832, "r2scan_gap_at_one_k_point_ev": 1.517}, "mean_of_all_stacks": {"electron_barrier_ev": 2.554, "hole_barrier_ev": 1.907, "percent_with_a_gap": 100.0}, "partly_crystallised": false, "strongest_bragg_peak_of_the_cations": 0.396, "closest_pair_across_without_hydrogen": {"atoms": "Te–O", "angstrom": 2.97}, "hydrogens_on_no_anion": 0, "oxygens_with_two_or_more_hydrogens": 1, "quench_ps": 14.4, "structure_from_learned_potential": {"lattice_angstrom": [[12.271, 0.0, 0.0], [-6.135, 10.627, 0.0], [0.0, 0.0, 24.738]], "sites_fractional": [["Mo", 0.2002, 0.7059, 0.0659], ["Te", 0.8661, 0.3732, 0.9947], ["Te", 0.8683, 0.3715, 0.1391], ["Mo", 0.3645, 0.0412, 0.0651], ["Te", 0.0312, 0.7047, 0.9947], ["Te", 0.0359, 0.7078, 0.1387], ["Mo", 0.199, 0.2065, 0.068], ["Te", 0.865, 0.872, 0.9948], ["Te", 0.8646, 0.8729, 0.1391], ["Mo", 0.3655, 0.539, 0.0668], ["Te", 0.033, 0.2054, 0.9946], ["Te", 0.0315, 0.2063, 0.1396], ["Mo", 0.5335, 0.8743, 0.0654], ["Te", 0.1998, 0.5387, 0.9937], ["Te", 0.1997, 0.5396, 0.1392], ["Mo", 0.5311, 0.3717, 0.0668], ["Te", 0.197, 0.0412, 0.9945], ["Te", 0.1988, 0.0391, 0.1402], ["Mo", 0.6979, 0.7063, 0.0673], ["Te", 0.3645, 0.371, 0.9946], ["Te", 0.366, 0.3732, 0.1399], ["Mo", 0.8648, 0.0397, 0.067], ["Te", 0.5321, 0.7051, 0.9939], ["Te", 0.5304, 0.7075, 0.1394], ["Mo", 0.6992, 0.206, 0.0668], ["Te", 0.3648, 0.8731, 0.9927], ["Te", 0.3684, 0.8773, 0.136], ["Mo", 0.8663, 0.5387, 0.0678], ["Te", 0.5333, 0.2071, 0.9935], ["Te", 0.5305, 0.204, 0.1384], ["Mo", 0.0325, 0.8733, 0.0671], ["Te", 0.6994, 0.539, 0.9954], ["Te", 0.698, 0.5392, 0.139], ["Mo", 0.0341, 0.3733, 0.0665], ["Te", 0.6999, 0.0407, 0.9934], ["Te", 0.6973, 0.0389, 0.1397], ["Hf", 0.2403, 0.1354, 0.6943], ["Hf", 0.931, 0.0796, 0.5351], ["O", 0.1856, 0.7005, 0.6893], ["O", 0.1928, 0.7218, 0.4368], ["O", 0.14, 0.2386, 0.3502], ["O", 0.819, 0.2448, 0.3128], ["La", 0.6427, 0.0917, 0.4665], ["O", 0.6714, 0.4897, 0.7138], ["Hf", 0.8957, 0.9928, 0.6688], ["Hf", 0.8644, 0.6747, 0.3306], ["La", 0.6115, 0.9222, 0.5861], ["O", 0.5876, 0.8757, 0.3005], ["O", 0.8169, 0.9027, 0.5933], ["Hf", 0.0812, 0.5357, 0.6489], ["O", 0.5084, 0.203, 0.2882], ["O", 0.0007, 0.3352, 0.6647], ["O", 0.0965, 0.7988, 0.7753], ["La", 0.2761, 0.9573, 0.8234], ["O", 0.4868, 0.883, 0.4924], ["O", 0.3627, 0.6368, 0.5232], ["O", 0.6144, 0.8753, 0.7576], ["O", 0.2587, 0.4098, 0.5648], ["O", 0.7106, 0.2703, 0.6709], ["O", 0.9732, 0.964, 0.4106], ["O", 0.9511, 0.5368, 0.7059], ["O", 0.0053, 0.9685, 0.5126], ["O", 0.8617, 0.2868, 0.455], ["O", 0.2999, 0.2803, 0.4325], ["O", 0.4586, 0.4444, 0.3479], ["La", 0.0495, 0.4216, 0.5056], ["O", 0.0424, 0.1834, 0.4722], ["O", 0.8828, 0.0111, 0.3181], ["O", 0.9143, 0.0914, 0.7374], ["O", 0.8218, 0.8186, 0.7002], ["La", 0.4108, 0.3711, 0.5145], ["O", 0.845, 0.7129, 0.5218], ["O", 0.2703, 0.1346, 0.5156], ["Hf", 0.2279, 0.8845, 0.3879], ["O", 0.2848, 0.0049, 0.6717], ["La", 0.3839, 0.7012, 0.2894], ["O", 0.9652, 0.6065, 0.2766], ["La", 0.6597, 0.0833, 0.7356], ["O", 0.8041, 0.6529, 0.412], ["La", 0.937, 0.2029, 0.3832], ["O", 0.5876, 0.7376, 0.6328], ["O", 0.0228, 0.7934, 0.3697], ["Hf", 0.2833, 0.4007, 0.379], ["O", 0.5221, 0.9809, 0.8361], ["O", 0.1747, 0.274, 0.7061], ["O", 0.6178, 0.2664, 0.7727], ["O", 0.7473, 0.5864, 0.6131], ["O", 0.9743, 0.2617, 0.567], ["O", 0.9001, 0.4451, 0.6012], ["Hf", 0.7201, 0.8779, 0.3464], ["Hf", 0.308, 0.4627, 0.7354], ["O", 0.0624, 0.9865, 0.6811], ["O", 0.2342, 0.4991, 0.6571], ["Hf", 0.3372, 0.8668, 0.6632], ["O", 0.989, 0.4743, 0.3681], ["O", 0.3998, 0.6445, 0.7584], ["O", 0.7222, 0.7082, 0.3225], ["La", 0.4913, 0.1525, 0.6159], ["O", 0.7624, 0.031, 0.5146], ["O", 0.9381, 0.5505, 0.4979], ["O", 0.6677, 0.1677, 0.5643], ["Hf", 0.1509, 0.0993, 0.4546], ["O", 0.5252, 0.5445, 0.5763], ["Hf", 0.7078, 0.718, 0.5713], ["O", 0.628, 0.2234, 0.3979], ["Hf", 0.4858, 0.7238, 0.4607], ["Hf", 0.4645, 0.2863, 0.7756], ["La", 0.7859, 0.4305, 0.4351], ["O", 0.5853, 0.4198, 0.4397], ["O", 0.5268, 0.9993, 0.6579], ["O", 0.0218, 0.1085, 0.6089], ["O", 0.2772, 0.7469, 0.8328], ["La", 0.1507, 0.9834, 0.5798], ["O", 0.1378, 0.8912, 0.4645], ["La", 0.6151, 0.7029, 0.7229], ["La", 0.4477, 0.2321, 0.3804], ["O", 0.1456, 0.89, 0.893], ["O", 0.8617, 0.5151, 0.8044], ["O", 0.968, 0.8179, 0.2665], ["O", 0.1347, 0.5859, 0.5743], ["O", 0.4371, 0.1969, 0.851], ["O", 0.2094, 0.7341, 0.3328], ["O", 0.4442, 0.5075, 0.6741], ["O", 0.4509, 0.5385, 0.4438], ["La", 0.6019, 0.0761, 0.3249], ["O", 0.8503, 0.2855, 0.7604], ["O", 0.263, 0.7409, 0.2321], ["O", 0.244, 0.5099, 0.3249], ["O", 0.7143, 0.3617, 0.2447], ["O", 0.6235, 0.7637, 0.518], ["O", 0.4161, 0.4195, 0.7798], ["Hf", 0.8991, 0.6019, 0.5684], ["O", 0.3818, 0.6978, 0.3907], ["Hf", 0.9984, 0.2761, 0.7398], ["O", 0.2294, 0.0601, 0.3883], ["La", 0.0953, 0.6142, 0.7895], ["Hf", 0.1478, 0.2967, 0.6216], ["O", 0.393, 0.9043, 0.7439], ["O", 0.635, 0.7551, 0.4093], ["O", 0.4138, 0.9937, 0.3838], ["Hf", 0.5986, 0.5703, 0.3969], ["O", 0.3278, 0.9403, 0.5833], ["O", 0.7851, 0.0827, 0.6476], ["O", 0.0337, 0.75, 0.6054], ["Hf", 0.9512, 0.815, 0.4521], ["Hf", 0.1386, 0.7695, 0.2668], ["O", 0.174, 0.4448, 0.4285], ["O", 0.5421, 0.3402, 0.5809], ["O", 0.2172, 0.9377, 0.2991], ["O", 0.7165, 0.0249, 0.3889], ["Hf", 0.7716, 0.403, 0.7342], ["La", 0.9823, 0.763, 0.7009], ["O", 0.7675, 0.4811, 0.341], ["Hf", 0.5652, 0.4515, 0.643], ["Hf", 0.4376, 0.8098, 0.7922], ["Hf", 0.1831, 0.5915, 0.386], ["O", 0.2586, 0.2122, 0.6196], ["Hf", 0.3897, 0.5948, 0.6013], ["Hf", 0.8176, 0.2514, 0.6127], ["O", 0.4483, 0.272, 0.6903], ["O", 0.2906, 0.1366, 0.7713], ["O", 0.1428, 0.4344, 0.7725], ["Hf", 0.8742, 0.4256, 0.305], ["La", 0.0747, 0.0208, 0.3205], ["O", 0.3852, 0.7598, 0.6153], ["La", 0.2707, 0.7725, 0.5261], ["H", 0.4429, 0.1635, 0.2614], ["H", 0.6269, 0.3018, 0.2611], ["H", 0.7058, 0.4258, 0.2254], ["H", 0.9178, 0.8118, 0.2353], ["H", 0.0561, 0.8532, 0.8946], ["H", 0.5118, 0.211, 0.8687], ["H", 0.8163, 0.4993, 0.8376], ["H", 0.5649, 0.9994, 0.8702]]}, "structure_after_r2scan": {"lattice_angstrom": [[12.271, 0.0, 0.0], [-6.135, 10.627, 0.0], [0.0, 0.0, 24.738]], "sites_fractional": [["Mo", 0.2413, 0.7437, 0.0601], ["Te", 0.9062, 0.4121, 0.9875], ["Te", 0.9072, 0.4092, 0.1334], ["Mo", 0.4027, 0.0758, 0.0581], ["Te", 0.0716, 0.7424, 0.9884], ["Te", 0.0754, 0.746, 0.1324], ["Mo", 0.2405, 0.2447, 0.0601], ["Te", 0.9063, 0.9106, 0.9868], ["Te", 0.9059, 0.9117, 0.1323], ["Mo", 0.4047, 0.5755, 0.0592], ["Te", 0.0729, 0.2442, 0.9874], ["Te", 0.0722, 0.2439, 0.1323], ["Mo", 0.5724, 0.9128, 0.0588], ["Te", 0.239, 0.577, 0.9864], ["Te", 0.2401, 0.5765, 0.1326], ["Mo", 0.572, 0.4113, 0.0596], ["Te", 0.2371, 0.0786, 0.9859], ["Te", 0.2398, 0.0779, 0.1327], ["Mo", 0.74, 0.7444, 0.06], ["Te", 0.4057, 0.4097, 0.9863], ["Te", 0.406, 0.4111, 0.1328], ["Mo", 0.9042, 0.0766, 0.0596], ["Te", 0.5727, 0.744, 0.9871], ["Te", 0.571, 0.7447, 0.1316], ["Mo", 0.7405, 0.2439, 0.06], ["Te", 0.404, 0.9097, 0.9856], ["Te", 0.4071, 0.913, 0.1319], ["Mo", 0.9053, 0.5759, 0.0616], ["Te", 0.5733, 0.2444, 0.987], ["Te", 0.5689, 0.2404, 0.1304], ["Mo", 0.0732, 0.9126, 0.0597], ["Te", 0.7408, 0.5777, 0.9878], ["Te", 0.7381, 0.5772, 0.1331], ["Mo", 0.073, 0.4116, 0.0597], ["Te", 0.7395, 0.0785, 0.9864], ["Te", 0.738, 0.0767, 0.1328], ["Hf", 0.2284, 0.1249, 0.6973], ["Hf", 0.9192, 0.0654, 0.5374], ["O", 0.1702, 0.687, 0.6921], ["O", 0.1852, 0.7135, 0.4371], ["O", 0.1333, 0.2314, 0.3517], ["O", 0.8085, 0.2397, 0.3133], ["La", 0.6342, 0.0828, 0.4699], ["O", 0.6465, 0.4657, 0.7204], ["Hf", 0.8821, 0.9777, 0.6717], ["Hf", 0.8565, 0.6683, 0.3314], ["La", 0.5982, 0.9084, 0.5892], ["O", 0.5814, 0.8697, 0.3034], ["O", 0.8024, 0.8875, 0.5964], ["Hf", 0.067, 0.5228, 0.6512], ["O", 0.5067, 0.1992, 0.2881], ["O", 0.986, 0.3215, 0.6679], ["O", 0.0868, 0.7883, 0.7796], ["La", 0.2725, 0.956, 0.8236], ["O", 0.4748, 0.8718, 0.4949], ["O", 0.3489, 0.6236, 0.5245], ["O", 0.6016, 0.8595, 0.7645], ["O", 0.2438, 0.396, 0.567], ["O", 0.701, 0.2598, 0.673], ["O", 0.9634, 0.9518, 0.4127], ["O", 0.9353, 0.5264, 0.7079], ["O", 0.9939, 0.9548, 0.5148], ["O", 0.8534, 0.2781, 0.4571], ["O", 0.2886, 0.2698, 0.4342], ["O", 0.4517, 0.434, 0.3495], ["La", 0.0431, 0.4095, 0.5084], ["O", 0.0317, 0.1717, 0.475], ["O", 0.8741, 0.0051, 0.321], ["O", 0.8964, 0.0772, 0.7396], ["O", 0.8082, 0.8037, 0.7037], ["La", 0.3986, 0.3601, 0.5163], ["O", 0.8305, 0.6989, 0.5242], ["O", 0.2602, 0.1247, 0.5178], ["Hf", 0.2194, 0.876, 0.3882], ["O", 0.2687, 0.9895, 0.6753], ["La", 0.376, 0.7013, 0.2914], ["O", 0.9599, 0.6005, 0.2745], ["La", 0.649, 0.0698, 0.7393], ["O", 0.7956, 0.6439, 0.4129], ["La", 0.9301, 0.2003, 0.3845], ["O", 0.5736, 0.7233, 0.636], ["O", 0.0149, 0.7833, 0.3708], ["Hf", 0.2764, 0.3939, 0.3808], ["O", 0.5087, 0.9764, 0.8363], ["O", 0.1607, 0.2606, 0.7091], ["O", 0.6051, 0.2471, 0.7738], ["O", 0.7332, 0.572, 0.6173], ["O", 0.9631, 0.2483, 0.5701], ["O", 0.8897, 0.4332, 0.603], ["Hf", 0.7126, 0.8721, 0.3501], ["Hf", 0.2938, 0.4512, 0.7377], ["O", 0.0493, 0.9755, 0.6848], ["O", 0.2194, 0.4852, 0.66], ["Hf", 0.3234, 0.8532, 0.6659], ["O", 0.9797, 0.4663, 0.3682], ["O", 0.3814, 0.6331, 0.7603], ["O", 0.7153, 0.7026, 0.3243], ["La", 0.4801, 0.1392, 0.6188], ["O", 0.7512, 0.0171, 0.517], ["O", 0.9301, 0.5419, 0.5003], ["O", 0.6553, 0.1535, 0.5671], ["Hf", 0.1416, 0.0885, 0.4567], ["O", 0.5112, 0.5311, 0.579], ["Hf", 0.6938, 0.7038, 0.574], ["O", 0.6171, 0.2148, 0.4019], ["Hf", 0.4741, 0.7134, 0.4628], ["Hf", 0.4613, 0.2843, 0.7752], ["La", 0.7807, 0.4226, 0.4347], ["O", 0.5772, 0.4132, 0.442], ["O", 0.5128, 0.9852, 0.662], ["O", 0.0078, 0.0933, 0.6115], ["O", 0.2665, 0.7394, 0.8393], ["La", 0.1393, 0.9727, 0.5827], ["O", 0.1298, 0.8819, 0.466], ["La", 0.5999, 0.6869, 0.7267], ["La", 0.4388, 0.2251, 0.3813], ["O", 0.1301, 0.9149, 0.8893], ["O", 0.8508, 0.4979, 0.8085], ["O", 0.9599, 0.8113, 0.2669], ["O", 0.1274, 0.5718, 0.5774], ["O", 0.4364, 0.1989, 0.8523], ["O", 0.1991, 0.7234, 0.3317], ["O", 0.4277, 0.4931, 0.6759], ["O", 0.4371, 0.5272, 0.4439], ["La", 0.5951, 0.0707, 0.3277], ["O", 0.8383, 0.2729, 0.7632], ["O", 0.2648, 0.7538, 0.23], ["O", 0.2404, 0.5049, 0.3261], ["O", 0.7117, 0.3616, 0.2414], ["O", 0.6089, 0.7489, 0.521], ["O", 0.408, 0.4149, 0.7812], ["Hf", 0.8849, 0.589, 0.5706], ["O", 0.3727, 0.6908, 0.392], ["Hf", 0.9856, 0.2622, 0.7426], ["O", 0.2213, 0.0513, 0.3904], ["La", 0.0878, 0.6044, 0.7925], ["Hf", 0.1333, 0.2824, 0.624], ["O", 0.3764, 0.8855, 0.7472], ["O", 0.6254, 0.746, 0.4122], ["O", 0.405, 0.9844, 0.383], ["Hf", 0.5894, 0.5612, 0.399], ["O", 0.315, 0.9277, 0.5864], ["O", 0.7715, 0.0691, 0.6495], ["O", 0.0219, 0.7348, 0.6071], ["Hf", 0.9426, 0.8034, 0.4542], ["Hf", 0.1325, 0.7668, 0.2662], ["O", 0.1609, 0.4335, 0.4283], ["O", 0.528, 0.327, 0.5831], ["O", 0.2077, 0.9314, 0.3009], ["O", 0.7095, 0.019, 0.392], ["Hf", 0.7601, 0.3888, 0.7372], ["La", 0.975, 0.7539, 0.7036], ["O", 0.761, 0.4739, 0.3405], ["Hf", 0.5499, 0.4372, 0.6453], ["Hf", 0.4246, 0.7969, 0.7967], ["Hf", 0.1735, 0.5831, 0.3863], ["O", 0.244, 0.1986, 0.6221], ["Hf", 0.3741, 0.5817, 0.6036], ["Hf", 0.8062, 0.2383, 0.6152], ["O", 0.4343, 0.2586, 0.6907], ["O", 0.2858, 0.1333, 0.7732], ["O", 0.1284, 0.4216, 0.7753], ["Hf", 0.869, 0.4216, 0.3038], ["La", 0.0653, 0.0145, 0.3228], ["O", 0.3721, 0.7468, 0.618], ["La", 0.2575, 0.7605, 0.5281], ["H", 0.4379, 0.1558, 0.2629], ["H", 0.6256, 0.3001, 0.2582], ["H", 0.7041, 0.4316, 0.228], ["H", 0.9066, 0.804, 0.2368], ["H", 0.0464, 0.8506, 0.8793], ["H", 0.5149, 0.2058, 0.8634], ["H", 0.809, 0.4691, 0.8427], ["H", 0.5546, 0.0018, 0.8698]]}, "definitions": "The barrier for holes is the channel's valence edge less the insulator's, and that for electrons is the insulator's conduction edge less the channel's. By our own rule, the glass's valence edge passes over one filled level for every 20 anions, which in oxides usually puts it 0.2 to 0.7 eV under the highest, and with nitrogen can put it further. Its conduction edge passes over up to as many empty levels that are spread over fewer than ten atoms.", "run_times": ["r²SCAN and HSE06 on the channel in our DFT code, 2 runs (3 to 12 atoms): 17 to 235 s each on 16 vCPUs (AMD EPYC, Intel Xeon).", "melt, quench and vibrations of the glass with PET-MAD, 6 runs (98 atoms): 1,473 to 1,861 s each on 4 vCPUs (AMD EPYC).", "r²SCAN relaxation of the glass in our DFT code, 6 runs (98 atoms): 194 to 507 s each on 16 vCPUs (AMD EPYC, Intel Xeon).", "levels of the glass in our DFT code, once with HSE06 and twice with dielectric-dependent PBE0, 6 runs (98 atoms): 481 to 1,260 s each on 16 vCPUs (AMD EPYC, Intel Xeon).", "melt and quench of the film with PET-MAD, 16 runs (138 atoms): 2,335 to 3,879 s each on 4 vCPUs (AMD EPYC).", "relaxation of the sheet on the film with PET-MAD and D3, 16 runs (174 atoms): 405 to 807 s each on 4 vCPUs (AMD EPYC).", "r²SCAN+rVV10 relaxation of the stack in our DFT code, 16 runs (174 atoms): 125 to 255 s each on 16 vCPUs (AMD EPYC, Intel Xeon)."]}